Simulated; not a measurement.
{"formula": "BaSiF6", "space_group": "R-3m", "property": "Bader charges", "method": {"name": "r²SCAN, with Bader's analysis of the density", "program": "our DFT code", "known_error": "In our tests on over 100 crystals, our DFT code's and VASP's mean charges of an element differed by 0.01 e in the median, and by about 0.3 e at most, in perchlorates, where our DFT code's match a calculation with all the electrons."}, "notes": ["A Bader charge is not an oxidation state: in a salt it's usually smaller, and in an alloy it also counts how the atoms share the space.", "Our own script averages the atoms' charges, and gives any maximum of the density on a bond between two like atoms of a non-metal or metalloid to those atoms.", "The remaining notes are on the crystal's structure and ground state.", "The gap of a halide in r²SCAN is typically 25 to 35% too narrow, by our tests."], "structure": {"cell": {"a": 7.199, "c": 6.98}, "sites": [["Ba", "3a", 0, 0, 0], ["Si", "3b", 0, 0, 0.5], ["F", "18h", 0.1099, 0.8901, 0.643]], "relaxed_in": "r²SCAN", "starting_structure": "a measured one from the Crystallography Open Database"}, "values": {"mean_charges_e": {"Ba": 1.79, "Si": 3.42, "F": -0.87}, "mean_basin_volumes_Å3": {"Ba": 22.7, "Si": 2.3, "F": 13.2}}, "ground_state": {"method": "r²SCAN", "program": "our DFT code", "energy_above_hull_meV_per_atom": 0, "magnetic_order": "none"}, "run_times": {"this_property": ["Our DFT code, r²SCAN single point with Bader charges (8 atoms, 432 k-points): 10 s on 4 vCPUs (AMD EPYC)."]}}